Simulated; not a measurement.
{"material": "amorphous Si₆₄Zn₂₃Zr₁₃ oxide", "nominal_atomic_percent": {"O": 63.9, "Si": 23.1, "Zn": 8.3, "Zr": 4.69}, "how_its_cells_were_made": "The learned potential PET-MAD-S 1.6 cooled 6 melts of about 100 atoms (starting temperature 3900 to 4400 K) at 85 to 96 K/ps, with its pressure corrected to DFT's, to 45% of their starting temperature, and then to 300 K in a few ps. VASP, in r²SCAN+rVV10 without spin, then relaxed each glass's atoms and volume at 0 K. Springs kept the hot anions from pairing. So fast a quench leaves more disorder than a real glass has, and the composition may really crystallise or unmix.", "cell": "Number 1 of 6. One cell's values scatter about the glass's.", "atoms_in_the_cell": {"O": 64, "Si": 23, "Zn": 8, "Zr": 5}, "structure": {"method": "A learned potential's quench, last relaxed in r²SCAN+rVV10 by our DFT code.", "cubic_cell_side_angstrom": 11.081, "positions_angstrom": {"O": [[7.36, 5.97, 5.74], [1.98, 4.4, 6.21], [8.33, 6.06, 0.01], [5.4, 9.79, 1.7], [0.37, 1.66, 5.17], [3.72, 3.39, 3.51], [4.94, 0.04, 7.11], [4.26, 9.74, 4.96], [1.87, 1.25, 7.2], [10.81, 10.68, 6.63], [6.17, 2.93, 4.27], [4.32, 2.64, 7.58], [4.34, 0.95, 2.49], [1.53, 3.82, 1.06], [6.37, 0.12, 4.95], [3.9, 1.32, 5.02], [5.02, 5.29, 4.73], [1.86, 5.08, 9.81], [3.52, 6.22, 1.96], [8.75, 10.02, 5.12], [8.45, 4.11, 4.13], [9.9, 5.95, 5.13], [10.4, 0.51, 9.85], [3.79, 8.89, 7.92], [8.75, 9.69, 9.31], [6.35, 3.32, 9.27], [2.62, 7.88, 5.74], [4.71, 4.97, 10.96], [2.66, 8.82, 3.18], [5.69, 4.59, 2.26], [0.48, 2.91, 9.8], [5.73, 7.09, 1.3], [5.15, 7.35, 6.32], [9.98, 6.98, 9.23], [9.66, 8.31, 1.6], [9.82, 8.4, 7.03], [7.17, 3.13, 7.08], [3.19, 7.88, 10.81], [7.88, 0.34, 7.17], [3.25, 10.3, 0.72], [7.36, 7.42, 9.04], [9.51, 2.54, 0.35], [11.04, 8.73, 4.68], [8.44, 1.59, 4.87], [0.72, 3.97, 3.9], [9.09, 2.47, 8.88], [7.87, 2.24, 2.39], [5.28, 1.09, 0.1], [5.99, 9.71, 9.16], [3.28, 6.43, 7.99], [3.49, 10.87, 9.27], [8.38, 4.97, 8.67], [5.44, 4.99, 7.31], [0.6, 9.55, 0.21], [10.44, 1.99, 2.75], [8.08, 6.57, 3.27], [9.18, 0.15, 1.37], [0.91, 8.6, 8.67], [1.9, 1.64, 3.17], [1.01, 6.53, 3.32], [1.87, 10.48, 5.25], [7.59, 8.9, 0.15], [3.03, 2.72, 10.22], [0.48, 6.44, 7.14]], "Si": [[8.45, 5.67, 4.56], [7.75, 2.69, 3.94], [0.56, 2.39, 3.73], [1.73, 3.65, 10.58], [7.87, 0.25, 5.59], [3.69, 7.59, 6.98], [10.09, 9.39, 5.77], [2.73, 9.2, 4.74], [1.0, 0.48, 6.08], [10.19, 2.1, 10.05], [5.18, 4.07, 3.7], [4.88, 0.04, 5.49], [4.91, 5.67, 1.32], [4.63, 0.06, 1.14], [4.66, 10.18, 8.37], [7.34, 8.95, 9.62], [5.8, 5.91, 6.02], [7.88, 3.45, 8.52], [9.24, 1.71, 1.73], [10.87, 7.62, 8.01], [3.45, 1.78, 3.48], [5.67, 3.46, 7.72], [8.52, 6.34, 9.5]], "Zn": [[3.5, 6.15, 9.92], [1.75, 5.17, 7.92], [9.42, 0.05, 8.17], [3.0, 1.56, 8.75], [10.94, 8.02, 2.95], [4.94, 2.92, 10.79], [1.79, 5.21, 2.22], [2.86, 2.77, 6.27]], "Zr": [[2.12, 9.41, 10.1], [7.87, 7.32, 1.45], [9.73, 9.84, 0.13], [3.91, 8.45, 1.63], [0.74, 5.69, 5.11]]}}, "density": {"method": "The volume that VASP's r²SCAN+rVV10 gave after the learned potential's quench.", "known_error": "It was 4% from the measured density (root mean square) in 45 oxide glasses and dense films.", "g_per_cm3": 3.23}, "thermal_conductivity": {"method": "Calculated by the harmonic theory of Allen and Feldman, in r²SCAN+rVV10 without spin, by our plane-wave PAW DFT code. That relaxed the cell's atoms again at its volume, to 0.003 eV/Å, and found its force constants by perturbation theory, at 500 eV and Γ. They were interpolated to 4×4×4 wavevectors, with the long-ranged forces of the Born charges. A mode's diffusivity sums its couplings to the others by the heat flux, and we gave that sum's delta function a Gaussian's standard deviation of 1.4 meV, which is four spacings of the lower half of the modes. The modes have Bose–Einstein statistics, and the structure is frozen at every temperature. Anharmonicity, the long free paths of sound waves, any electrons' heat and a film's interfaces are left out.", "known_error": "It usually reads low, and it failed its check on films. For about 55 bulk oxide glasses at room temperature, it gave a median 0.8 of the measured value, and 0.65 to 1.1 for eight in ten. About a quarter of those were measured as diffusivities, which we multiplied by our own heat capacities. For 19 oxide and nitride films the median was 0.8 too, but that range was 0.5 to 1.6, and it predicted the changes between one laboratory's films no better than assuming none. In–Zn and In–Ga–Zn oxides read 0.45 to 0.75, and no oxide of Hf or Zr could be checked. Other temperatures are nearly unchecked, and the cold values can be much lower still, as Si₃N₄'s was at 100 K.", "at_300_k_w_per_m_k": 0.776, "along_x_y_and_z_at_300_k_w_per_m_k": [0.756, 0.833, 0.739], "by_temperature_w_per_m_k": {"100 K": 0.425, "150 K": 0.567, "200 K": 0.661, "250 K": 0.727, "300 K": 0.776, "400 K": 0.843, "500 K": 0.885, "600 K": 0.913}}, "dielectric_response": {"method": "Perturbation theory in r²SCAN+rVV10 by our DFT code, on a shifted 2×2×2 mesh, with the ions' part from the harmonic modes at Γ. One soft mode can dominate that part in a cell.", "known_error": "These weren't themselves checked against measurements. In 356 oxide cells both constants were a median 2% above those of a method in VASP, whose static constant erred by about 25% against measured oxides. That one was 1.6 to 1.8 times too high for five of nine films with much La or Zr, and only 0.4 to 0.6 of the four highest measured constants, those of Nb₂O₅, SrTa₂O₆, LaLuO₃ and a bismuth borate.", "electronic_dielectric_constant": 2.72, "static_dielectric_constant": 6.5, "mean_born_charges_e": {"O": -1.79, "Si": 3.32, "Zn": 2.04, "Zr": 4.44}}, "run_times": ["r²SCAN+rVV10 relaxation, perturbation theory with a field and Allen–Feldman sums in our DFT code (100 atoms): 470 s on 16 vCPUs (AMD EPYC)."]}